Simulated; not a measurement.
{"formula": "FePtInO6", "space_group": "P4_2nm", "property": "band gap and magnetic moments under pressure", "method": {"name": "r²SCAN+U (U = 2.5 eV on Fe), from cells of slightly less and more volume with the shape and atoms relaxed, at 0 K", "program": "dft", "known_error": "In our tests of r²SCAN on nine mostly stiff crystals without moments, the gap's dE/d ln V was on average 1.0 eV from the measured one and its dE/dP 7 meV per GPa, though a soft crystal's error per GPa can be many times that, and those tests say nothing of a magnet's slopes."}, "notes": ["The slopes leave out spin–orbit coupling, which can change them.", "The remaining notes are on the crystal's structure and ground state.", "The magnetic orders were compared without spin–orbit coupling, which is strong on Pt, and can change which is lowest.", "r²SCAN+U can choose the wrong magnetic order, or give one to a crystal that really has none."], "caution": "The crystal's structure or ground state is in some doubt; see the notes after the results.", "structure": {"cell": {"a": 4.652, "c": 9.524}, "sites": [["Fe", "2a", 0, 0, 0], ["Pt", "2a", 0, 0, 0.3323], ["In", "2a", 0, 0, 0.6646], ["O", "4c", 0.1818, 0.1818, 0.1676], ["O", "4c", 0.1998, 0.1998, 0.4866], ["O", "4c", 0.2098, 0.2098, 0.8384]], "relaxed_in": "r²SCAN+U (U = 2.5 eV on Fe)", "starting_structure": "a calculated one from the Alexandria database"}, "values": {"gap_slope_with_pressure_meV_per_GPa": -11.2, "gap_slope_with_log_volume_eV": 2.02, "least_direct_gap_slope_with_log_volume_eV": 3.5, "log_moment_slope_with_log_volume": 0.67, "hydrostatic_bulk_modulus_GPa": 181}, "ground_state": {"method": "r²SCAN+U", "program": "dft", "energy_above_hull_meV_per_atom": 189, "band_gap_eV": 0.21, "band_gap_with_spin_orbit_eV": 0.15, "magnetic_order": "antiferromagnetic"}, "notes_on_the_results": {"notes": ["With 1% less and more volume (steps of 0.01 in ln V), and the shape and atoms relaxed, in the same magnetic order, the pressure changes by +1.84 and −1.77 GPa, which is a bulk modulus of 181 GPa. Each 1% of volume changes a by 0.41% and c by 0.17%.", "The r²SCAN+U gap changes by −20 meV when squeezed and by +20 meV when stretched, so dE/d ln V is 2.02 eV and dE/dP is −11.2 meV per GPa.", "The least direct gap changes by −35 meV when squeezed and by +35 meV when stretched, so its dE/d ln V is 3.50 eV and its dE/dP is −19.4 meV per GPa.", "The integral of the spin density's size, which is 0.67 μB per atom, changes by −0.70% when squeezed and by +0.63% when stretched, so d ln m/d ln V is 0.67.", "The remaining notes are on the crystal's structure and ground state.", "The ground state's band edges weren't searched for again with spin–orbit coupling, so its gap with that may be too wide.", "The crystal has moments on Pt, which has no U, and in our tests on such compounds so narrow a gap in r²SCAN+U was typically a seventh of HSE06's."]}, "run_times": {"this_property": ["r²SCAN+U relaxation in a fixed cell, 5 runs (36 atoms, 100 k-points, spin-polarised): from 41 s (1 step) to 2.3 min (5 steps) on 16 vCPUs (Intel Xeon), summing to 7.4 min.", "r²SCAN+U single point with band energies, 3 runs (36 atoms, 100 k-points, bands at 37 k-points, spin-polarised): 63 to 94 s each on 16 vCPUs (Intel Xeon), summing to 3.8 min.", "Together these used 3.0 vCPU-hours."]}}